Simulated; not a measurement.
{"formula": "Mg8Ir2Pt", "space_group": "Immm", "property": "Bader charges", "method": {"name": "r²SCAN, with Bader's analysis of the density", "program": "our DFT code", "known_error": "In our tests on over 100 crystals, our DFT code's and VASP's mean charges of an element differed by 0.01 e in the median, and by about 0.3 e at most, in perchlorates, where our DFT code's match a calculation with all the electrons."}, "notes": ["A Bader charge is not an oxidation state: in a salt it's usually smaller, and in an alloy it also counts how the atoms share the space.", "Our own script averages the atoms' charges, and gives any maximum of the density on a bond between two like atoms of a non-metal or metalloid to those atoms.", "Electrons between the atoms, as in an electride, count as an atom's unless the density has a maximum there.", "The values leave out spin–orbit coupling."], "values": {"mean_charges_e": {"Mg": 1.52, "Ir": -4.19, "Pt": -3.77}, "mean_basin_volumes_Å3": {"Mg": 6.4, "Ir": 47.9, "Pt": 46.5}}, "structure": {"cell": {"a": 4.455, "b": 6.612, "c": 13.135}, "sites": [["Mg", "4g", 0, 0.2902, 0], ["Mg", "4i", 0, 0, 0.1634], ["Mg", "8l", 0, 0.2253, 0.3467], ["Ir", "4j", 0.5, 0, 0.3168], ["Pt", "2b", 0, 0.5, 0.5]], "relaxed_in": "r²SCAN", "starting_structure": "a calculated one from the Alexandria database"}, "ground_state": {"method": "r²SCAN", "program": "our DFT code", "energy_above_hull_meV_per_atom": 29, "magnetic_order": "none"}, "notes_on_the_results": {"notes": ["The remaining notes are on the crystal's structure and ground state.", "The crystal's relaxation began in space group C2/m with 11 atoms in the primitive cell, and ended within 0.03 Å of the higher symmetry of space group Immm."]}, "run_times": {"this_property": ["Our DFT code, r²SCAN single point with Bader charges (11 atoms, 480 k-points): 13 s on 16 vCPUs (AMD EPYC)."]}}